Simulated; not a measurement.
{"formula": "Cs2K3CuSb2", "space_group": "R-3m", "property": "electric field gradients and quadrupole couplings", "method": {"name": "r²SCAN+rVV10", "program": "dft", "known_error": "In our tests on 74 crystals, 83 quadrupole couplings of various elements lay typically 10% from the measured ones, and within 25% four times in five, though small ones can be far off."}, "notes": ["The gradients are for atoms at rest. Vzz is the tensor's principal value of largest size. A coupling is the size of eQVzz/h, for the isotope's tabulated quadrupole moment Q (Stone, IAEA, INDC(NDS)-0833, 2021). A site's number counts its element's sites in the structure's order.", "Spin–orbit coupling is left out, which can move the gradients at and beside Sb. In our tests it moved some heavy elements' by next to nothing, and Bi's in Bi₂Se₃ by over half.", "The remaining notes are on the crystal's structure and ground state.", "The gap in r²SCAN+rVV10 is typically 20 to 30% too narrow, by our tests.", "With spin–orbit coupling a gap in r²SCAN+rVV10 is usually too narrow, so it needn't be nearer the real one than the gap without."], "values": {"sites": {"Cs": {"Vzz_1e21_V_per_m2": 6.43, "asymmetry": 0.0, "isotope": "133Cs", "quadrupole_coupling_size_MHz": 0.533, "highest_NQR_line_MHz": 0.114}, "K1": {"Vzz_1e21_V_per_m2": 0.47, "asymmetry": 0.0, "isotope": "39K", "quadrupole_coupling_size_MHz": 0.686, "highest_NQR_line_MHz": 0.343}, "K2": {"Vzz_1e21_V_per_m2": 0.97, "asymmetry": 0.0, "isotope": "39K", "quadrupole_coupling_size_MHz": 1.41, "highest_NQR_line_MHz": 0.705}, "Cu": {"Vzz_1e21_V_per_m2": -9.41, "asymmetry": 0.0, "Vzz_axis": "along c (towards a neighbouring Sb)", "isotope": "63Cu", "quadrupole_coupling_size_MHz": 50.1, "highest_NQR_line_MHz": 25.0}, "Sb": {"Vzz_1e21_V_per_m2": 2.36, "asymmetry": 0.0, "isotope": "121Sb", "quadrupole_coupling_size_MHz": 31.0, "highest_NQR_line_MHz": 9.3}}}, "structure": {"cell": {"a": 6.11, "c": 27.984}, "sites": [["Cs", "6c", 0, 0, 0.1418], ["K", "3a", 0, 0, 0], ["K", "6c", 0, 0, 0.2858], ["Cu", "3b", 0, 0, 0.5], ["Sb", "6c", 0, 0, 0.4107]], "relaxed_in": "r²SCAN+rVV10", "starting_structure": "a calculated one from the Open Quantum Materials Database"}, "ground_state": {"method": "r²SCAN+rVV10", "program": "dft", "energy_above_hull_meV_per_atom": 24, "magnetic_order": "none"}, "notes_on_the_results": {"notes": ["By Löwdin's projections, Cu's d orbitals hold 9.80 electrons, and dxy + dx²−y² − (dxz + dyz)/2 − dz² is +0.09, with z along the axis of Vzz. These counts move charge from anions to cations, so they compare only between sites with like neighbours, and to about 0.03 electron. A positive imbalance makes Vzz more positive, but uneven p orbitals, which aren't counted, often outweigh it."]}, "run_times": {"this_property": ["r²SCAN+rVV10 single point with electric field gradients (8 atoms, 196 k-points): 42 s on 4 vCPUs (Intel Xeon).", "r²SCAN+rVV10 single point (8 atoms, 196 k-points): 51 s on 4 vCPUs (Intel Xeon).", "Together these used 6.2 vCPU-minutes."]}}